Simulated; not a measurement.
{"formula": "C17H11N3O3", "space_group": "P2_1", "property": "Bader charges", "method": {"name": "r²SCAN+rVV10, with Bader's analysis of the density", "program": "our DFT code", "known_error": "In our tests on over 100 crystals, our DFT code's and VASP's mean charges of an element differed by 0.01 e in the median, and by about 0.3 e at most, in perchlorates, where our DFT code's match a calculation with all the electrons."}, "notes": ["Sites are numbered by element in the order of the structure's list, and are given only where an element's atoms differ by 0.05 e or more.", "A Bader charge is not an oxidation state: in a salt it's usually smaller, and in an alloy it also counts how the atoms share the space.", "Our own script averages the atoms' charges, and gives any maximum of the density on a bond between two like atoms of a non-metal or metalloid to those atoms."], "caution": "The crystal's structure or ground state is in some doubt; see the notes after the results.", "values": {"mean_charges_e": {"C": 0.25, "H": 0.14, "O": -1.18, "N": -0.76}, "charges_of_unlike_sites_e": {"C1": -0.03, "C2": 1.62, "C3": -0.03, "C4": 0.38, "C5": -0.03, "C6": -0.02, "C7": 0.42, "C8": 0.53, "C9": 1.01, "C10": 0.0, "C11": -0.03, "C12": 0.0, "C13": -0.02, "C14": -0.02, "C15": -0.03, "C16": -0.01, "C17": 0.58, "H1": 0.07, "H2": 0.63, "H3": 0.1, "H4": 0.06, "H5": 0.1, "H6": 0.09, "H7": 0.07, "H8": 0.1, "H9": 0.06, "H10": 0.09, "H11": 0.12, "O1": -1.21, "O2": -1.23, "O3": -1.1, "N1": -0.49, "N2": -0.49, "N3": -1.3}, "mean_basin_volumes_Å3": {"C": 9.4, "H": 5.6, "O": 16.4, "N": 14.2}}, "structure": {"cell": {"a": 3.814, "b": 14.672, "c": 11.284, "beta": 95.02}, "sites": [["C", "2a", -0.0058, 0, 0.3965], ["C", "2a", 0.0397, 0.3152, 0.0945], ["C", "2a", 0.0511, 0.496, 0.482], ["C", "2a", 0.0564, 0.0666, 0.5945], ["C", "2a", 0.1474, 0.0755, 0.3504], ["C", "2a", 0.1741, 0.4063, 0.0665], ["C", "2a", 0.1786, 0.4887, 0.1295], ["C", "2a", 0.2186, 0.1453, 0.549], ["C", "2a", 0.2575, 0.307, 0.9069], ["C", "2a", 0.2676, 0.1479, 0.4252], ["C", "2a", 0.2938, 0.4023, 0.9544], ["C", "2a", 0.3057, 0.5661, 0.0746], ["C", "2a", 0.4195, 0.4786, 0.9], ["C", "2a", 0.4215, 0.5612, 0.9613], ["C", "2a", 0.4474, 0.7923, 0.543], ["C", "2a", 0.4407, 0.2236, 0.3808], ["C", "2a", 0.4825, 0.2854, 0.5768], ["H", "2a", 0.0929, 0.4437, 0.6611], ["H", "2a", 0.1347, 0.2552, 0.749], ["H", "2a", 0.1789, 0.4381, 0.4449], ["H", "2a", 0.1745, 0.0816, 0.2558], ["H", "2a", 0.317, 0.6295, 0.1238], ["H", "2a", 0.3096, 0.8507, 0.5747], ["H", "2a", 0.4377, 0.8397, 0.361], ["H", "2a", 0.5111, 0.2741, 0.8984], ["H", "2a", 0.5163, 0.4738, 0.8128], ["H", "2a", 0.5184, 0.6227, 0.922], ["H", "2a", 0.4883, 0.2265, 0.2878], ["O", "2a", 0.0435, 0.3022, 0.8026], ["O", "2a", 0.1054, 0.7884, 0.8214], ["O", "2a", 0.0971, 0.2584, 0.0024], ["N", "2a", 0.0008, 0.566, 0.2844], ["N", "2a", 0.0801, 0.4886, 0.2461], ["N", "2a", 0.3227, 0.2153, 0.6224]], "relaxed_in": "r²SCAN+rVV10", "starting_structure": "a measured one from the Crystallography Open Database"}, "ground_state": {"method": "r²SCAN+rVV10", "program": "our DFT code", "energy_above_hull_meV_per_atom": 279, "magnetic_order": "none"}, "notes_on_the_results": {"notes": ["The remaining notes are on the crystal's structure and ground state.", "Its volume ends 6% smaller than in the measured structure from which it began. The calculation leaves out thermal and zero-point expansion.", "In our tests on crystals of molecules, so narrow a gap in r²SCAN+rVV10 was typically 25 to 40% narrower than HSE06's, which may itself be too narrow."]}, "run_times": {"this_property": ["Our DFT code, r²SCAN+rVV10 single point with Bader charges (68 atoms, 64 k-points): 70 s on 16 vCPUs (Intel Xeon)."]}}